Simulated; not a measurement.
{"formula": "EuCr(PO4)2", "space_group": "C2/c", "property": "band gap", "method": {"name": "HSE06, without phonons or spin–orbit coupling", "program": "dft", "known_error": "In our tests on 44 magnetic insulators of 3d metals, HSE06 missed the measured gap, mostly an edge of absorption, by 0.7 eV on average, and was usually too wide."}, "notes": ["The least direct gap is taken within one spin.", "HSE06 can hold up moments and open a false gap in a compound that is really a metal, as many with one d electron or a mixed valence are.", "HSE06 with spin–orbit coupling isn't set up here for magnets.", "Spin–orbit coupling, which is left out, splits a partly filled f shell, and may change this gap markedly.", "Coordinates of k are in the reciprocal axes of the conventional cell.", "The remaining notes are on the crystal's structure and ground state.", "r²SCAN can make the volume of a compound of divalent Eu 5% too small. It also binds trivalent Eu too weakly, by about 0.6 eV for each Eu atom beyond its usual error, in our test against measurement.", "r²SCAN+U can choose the wrong magnetic order, or give one to a crystal that really has none."], "caution": "The crystal's structure or ground state is in some doubt; see the notes after the results.", "values": {"band_gap_eV": 1.02, "gap_type": "indirect, but nearly direct", "valence_top_at": "Γ", "conduction_bottom_at": "zone-boundary point k = (0.5, 0.5, 0)", "least_direct_gap_eV": 1.04, "least_direct_gap_at": "Γ", "band_gap_with_spin_orbit_eV": null, "sizes_of_the_largest_moments_within_atomic_spheres_μB": {"Eu": 5.95, "Cr": 2.38}}, "structure": {"cell": {"a": 15.719, "b": 5.165, "c": 7.923, "beta": 116.97}, "sites": [["Eu", "4e", 0, 0.6665, 0.25], ["Cr", "4c", 0.25, 0.25, 0], ["P", "8f", 0.1405, 0.2315, 0.2571], ["O", "8f", 0.0419, 0.2826, 0.0922], ["O", "8f", 0.136, 0.0312, 0.8487], ["O", "8f", 0.1567, 0.4568, 0.3994], ["O", "8f", 0.2228, 0.223, 0.2085]], "relaxed_in": "r²SCAN+U (U = 1 eV on Cr)", "starting_structure": "a guess, made by putting other elements into another crystal's structure, and relaxing or resizing it with learned potentials"}, "ground_state": {"method": "r²SCAN+U", "program": "dft", "energy_above_hull_meV_per_atom": 2, "band_gap_eV": 0.0, "magnetic_order": "ferromagnetic", "kind_of_order_is_decided_in_this_method": false}, "notes_on_the_results": {"notes": ["Both edges belong to the majority spin.", "The structure was relaxed as a metal's, since r²SCAN+U leaves it no gap.", "The remaining notes are on the crystal's structure and ground state.", "Its Eu has a moment of about 6 μB, which marks it as trivalent, or nearly so. The real trivalent ion has no moment in its ground state, since its orbital moment, which is left out here, cancels its spin. r²SCAN+U also puts its one empty majority-spin 4f level at or just above the Fermi level, which closes any real gap or makes it far too narrow.", "The magnetic order is undecided, since the lowest states are too close to rank with confidence.", "The ground state's Fermi level lies about 0.3 eV below a gap of about 2.7 eV, with 2 holes between them for every 24 atoms. r²SCAN puts europium's filled 4f states too high, which often closes a gap, and then makes its magnetic order unreliable. In that functional the crystal's electrons nearly fill whole bands, so the real one may well be a semiconductor."]}, "run_times": {"this_property": ["HSE06 single point with band energies, 2 runs (24 atoms, 72 k-points, spin-polarised): 4.2 min (bands at 5 k-points) and 8.3 min (bands at 9 k-points) on 16 vCPUs (Intel Xeon)."]}}